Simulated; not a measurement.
{"formula": "Cu2ZnF8", "space_group": "P2_1/c", "property": "relaxed structure and formation energy", "method": {"name": "r²SCAN", "program": "dft", "known_error": "On oxides and halides in our tests, it missed measured formation enthalpies by 0.07 eV per atom and volumes by 1% on average. Its competing phases and elements may have used any of our builds. Put on one zero, their energies agreed within 0.13 meV per atom in nine of ten, but about one magnetic run in fifty ended in another state."}, "notes": ["A learned potential took the relaxation's first steps, and DFT finished it. No distortion of lower symmetry was looked for, except any that an order of spins or orbitals brings, so the crystal may be unstable against one.", "The hull is built from a list of measured and predicted phases of these elements, in the same method. Most of those were relaxed by a learned potential and then loosely by DFT, which in a few left the potential's cell as it was.", "In our tests the cohesive energies of 22 transition metals missed by 0.4 eV per atom on average, and a compound carries its elements' errors in proportion.", "A label such as F1 counts that element's sites, in the structure's order.", "The formation energy is relative to fcc Cu, hcp Zn and F₂ molecules.", "Our list of phases has no other structure of this formula, so none was compared.", "In our tests on oxides and fluorides of Cu or Ag that is beyond divalent, the gap in r²SCAN was typically 45 to 65% narrower than HSE06's, which may itself be too wide."], "values": {"formation_energy_eV_per_atom": -1.822, "energy_above_hull_meV_per_atom": 94, "cohesive_energy_eV_per_atom": 3.3, "band_gap_eV": 0.96, "gap_is_direct": false, "least_direct_gap_eV": 1.04, "density_g_per_cm3": 4.35, "volume_Å3_per_atom": 11.96, "magnetic_order": "none", "dimensions_of_bonding": 3, "is_polar": false, "nearest_neighbours_Å": {"Cu–F": 1.75, "Zn–F": 1.98}, "neighbours": {"Cu": "5 F (1 at 1.75, 3 at 1.77 and 1 at 2.47 Å) [CuF₄ square; 1 more F at 2.55 Å]", "Zn": "6 F (2 at 1.98 and 4 at 2.02 Å) [ZnF₆ octahedron, angles 83 to 97°]", "F1": "1 Cu at 1.77 Å and 1 Zn at 2.02 Å (Cu–F–Zn 135°)", "F2": "1 Cu at 1.77 Å and 1 Zn at 1.98 Å (Cu–F–Zn 134°)", "F3": "1 Cu at 1.77 Å and 1 Zn at 2.02 Å (Cu–F–Zn 137°)", "F4": "2 Cu at 1.75 and 2.47 Å (103° apart)"}, "shortest_distances_of_other_pairs_Å": {"Cu–Cu": 3.32, "Cu–Zn": 3.45}, "lowest_mixture_of_other_formulas": [{"formula": "CuF3", "space_group": "R-3c", "share_of_atoms": 0.727, "formation_energy_eV_per_atom": -1.662, "structure_is_from": "our own calculations"}, {"formula": "ZnF2", "space_group": "P4_2/mnm", "share_of_atoms": 0.273, "formation_energy_eV_per_atom": -2.591, "structure_is_from": "the Materials Project"}], "energy_above_that_mixture_meV_per_atom": 94}, "structure": {"cell": {"a": 5.303, "b": 4.926, "c": 10.636, "beta": 108.76}, "sites": [["Cu", "4e", 0.3719, 0.2404, 0.3148], ["Zn", "2a", 0, 0, 0], ["F", "4e", 0.0859, 0.2029, 0.1736], ["F", "4e", 0.1715, 0.2224, 0.4193], ["F", "4e", 0.3413, 0.7154, 0.5452], ["F", "4e", 0.4293, 0.7493, 0.2884]], "relaxed_in": "r²SCAN", "before_relaxation": {"source": "a guess, made by putting other elements into another crystal's structure, and relaxing or resizing it with learned potentials", "space_group": "P2_1/c", "cell": {"a": 5.253, "b": 5.106, "c": 10.497, "beta": 109.17}, "sites": [["Cu", "4e", 0.3699, 0.2372, 0.3186], ["Zn", "2a", 0, 0, 0], ["F", "4e", 0.0797, 0.1937, 0.1753], ["F", "4e", 0.1652, 0.2172, 0.4228], ["F", "4e", 0.3427, 0.7104, 0.5377], ["F", "4e", 0.4291, 0.7477, 0.2842]]}}, "notes_on_the_results": {"notes": ["Through its 5 F, Cu shares corners with 2 Cu (Cu–F–Cu 103°) and 3 Zn. Through its 6 F, Zn shares corners with 6 Cu.", "The relaxed crystal is itself among the listed phases, one built by analogy with a form of ZnAu₂F₈.", "No lower state came from starting with parallel or opposed spins.", "The band gap is indirect, from the zone-boundary point k = (0, 0.5, 0.5) to the zone-boundary point k = (0.5, 0, 0). The least direct gap lies at a point near k = (0.5, 0.45, 0). Here k is in the reciprocal axes of the conventional cell."]}, "run_times": {"relaxation_and_ground_state": ["The learned potential PET-MAD, first guess at the structure, which DFT may not use (22 atoms): 11 s on 4 vCPUs (Intel Xeon).", "r²SCAN single point, 2 runs (22 atoms, 40 k-points): 12 s (light settings) and 26 s (spin-polarised) on 4 vCPUs (AMD EPYC).", "r²SCAN single point, 2 runs (22 atoms): 9 s (40 k-points, spin-polarised, light settings) and 18 s (144 k-points) on 16 vCPUs.", "r²SCAN relaxation (22 atoms, 40 k-points, 6 steps): 13 s on 16 vCPUs (AMD EPYC).", "r²SCAN single point with band energies, 3 runs (22 atoms, 105 k-points): from 10 s (bands at 9 k-points) to 20 s (bands at 159 k-points) on 16 vCPUs (AMD EPYC), summing to 41 s.", "Together these used 25 vCPU-minutes."]}}